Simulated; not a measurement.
{"film": "amorphous Hf₂Si₂O₅N₂", "gas": "O₂", "method": "Plane-wave PAW DFT in VASP 6.6.1, at Γ, in fixed periodic cells with one neutral molecule or atom of the gas. The learned potential PET-MAD-S 1.6, with D3, proposed the sites and paths, and chose the optimiser's steps. It knows no spin, so it was shown N₂ in place of O₂. The search can therefore miss places where O₂ takes an electron from the film or reacts with it. Any structure here was then relaxed on r²SCAN+rVV10's own forces, with a cutoff of 400 eV and VASP's standard PAW datasets for most non-metals. Those settings also gave the vibrations, and leave multiple bonds such as N₂'s about 1% too long. Energies are single points at those structures, with more accurate datasets and a cutoff of 600 eV, in r²SCAN+rVV10, rev-vdW-DF2, PBE0-D3(BJ) and r²SCAN. The last lacks long-range dispersion, and any of them may prefer another site or path than the first's. O₂ is held in its triplet. Energies have no zero-point or thermal term, unless they say so.", "cells": "The film is modelled by 6 periodic cells, with no surface, which were chosen from 12 for a low energy, a wide gap and few dangling bonds. First the learned potential PET-MAD-S 1.6 quenched them from the melt at a median of about 70 K/ps, with springs to keep hot anions from pairing. r²SCAN, in an earlier build of our DFT code, then aged each by keeping whichever of over 100 local disturbances lowered it, and r²SCAN+rVV10 relaxed it to zero stress. This case tried 5 of them, with their atoms relaxed again in VASP.", "check_against_measurements": "This case has no verdict of its own. r²SCAN+rVV10's medians, with zero-point energy, were compared with measurements by marks that were set beforehand. For He, Ne, H₂, O₂, Ar and N₂ in plain, melt-quenched amorphous SiO₂ they're 0.07 eV from silica glass's heats of solution on average, and five bind too strongly. That passes the mark of 0.1 eV, but is 64% of their mean size, so it shows little more than that they're small. SiO₂ of ordinary density that was built by bond switching does the same.", "known_errors": "These are in r²SCAN+rVV10, with percentages of the values' mean size. A case's cells scatter by 0.12 eV (33%) on average, as a standard deviation, so a median of five is itself rough. In cells of 22 films, nearly all of light elements, eight k-points, relaxing at the final settings, or single points in a second code (our DFT code) each moved the value by at most 0.006 eV (under 2%) on average, as did eight copies of the cell with one molecule, in the learned potential. A harder search from another seed found a site more than 0.05 eV lower in 1 of 30 cells, by 0.38 eV (57% of that one).", "film_alone": {"atoms_in_a_cell": {"Hf": 20, "N": 20, "O": 50, "Si": 20}, "density_g_per_cm3": 6.2, "median_gap_at_Γ_eV": {"r²SCAN+rVV10": 3.24, "rev-vdW-DF2": 2.83, "PBE0-D3(BJ)": 5.04, "r²SCAN": 3.29}}, "definitions": "A cell's energy of solution is that of moving one molecule or atom from the vacuum to the lowest site found in that cell, and is negative where it binds. The gas has to stay whole, with no new covalent bond, though it may bind to a metal's ion, and H₂O, NH₃, HF and H₂ to any cation. The potential relaxed it from dozens of starts in each cell, and r²SCAN+rVV10 from the lowest few of those. A real film also has rare sites that cells so small lack, which could hold the first of a gas more tightly. The gas's vibrations are harmonic, with the film held. One whose force constant is negative or under 0.05 eV/Å² is listed as soft, and is raised to that wherever it's used. The film's strain energy is that of its atoms as they stand, with the gas taken away, minus the relaxed film's. Two of the film's atoms count as bonded up to 0.33 Å beyond their covalent radii's sum, but not a metal to a metal, Si or Ge, nor two cations that only share an edge. A bond is listed as broken or made only if their distance also changes by more than 0.5 Å.", "cells_with_a_value": 5, "doubts": ["Some of these results are doubtful; see the notes after them."], "free_gas_in_r²SCAN+rVV10": {"bonds_Å": [1.224], "wavenumbers_per_cm": [1640]}, "median_energy_of_solution_eV": {"r²SCAN+rVV10": 0.0, "rev-vdW-DF2": 0.1, "PBE0-D3(BJ)": 0.2, "r²SCAN": 0.33}, "methods_with_dispersion_agree": {"on_the_sign": false, "spread_eV": 0.2}, "r²SCAN+rVV10's_median_with_the_gas's_zero-point_energy_eV": 0.06, "by_cell": {"cell 1": {"energy_above_the_free_gas_eV": {"r²SCAN+rVV10": 0.56, "rev-vdW-DF2": 0.69, "PBE0-D3(BJ)": 0.9, "r²SCAN": 0.91}, "r²SCAN+rVV10": {"zero-point_energy_above_the_free_gas's_eV": 0.06, "gas's_wavenumbers_per_cm": [120, 150, 210, 230, 280, 1550], "gas's_bonds_Å": [1.229], "nearest_contacts_Å": "O···O 2.52, O···O 2.55, O···O 2.56, O···O 2.59, O···O 2.64, O···O 2.64", "gas's_Bader_charge": -0.15, "gas's_share_of_its_free_spin": 0.93, "from_its_centre_to_the_untouched_film's_nearest_atom_Å": 2.46, "film's_largest_move_Å": "O 0.18", "film's_strain_energy_eV": 0.17, "film's_bonds_changed": "none", "gas's_atoms_from_its_centre_Å": "O -0.47 -0.29 0.26; O 0.47 0.29 -0.26", "film's_atoms_within_4_Å_of_that_centre": "O 0.53 1.58 2.05; O 2.25 -0.79 1.17; O -0.40 0.41 -2.66; O -1.43 -1.70 -1.76; O -0.10 2.79 -0.65; O -0.44 -1.85 2.27; Hf -0.59 0.05 2.92; Si -1.87 -0.29 -2.33; O -2.71 0.60 -1.23; O -2.18 0.64 2.04; N 1.62 -1.63 -2.01; Si 1.14 -0.28 -2.91; Hf 3.02 -0.54 -0.79; N 2.09 1.02 -2.37; Hf 2.66 1.08 1.97; Hf 0.29 3.33 1.16; Si -1.21 -3.23 -1.28; N -1.71 -3.39 0.31; Hf 0.85 2.77 -2.50; N 3.63 1.25 0.10; Si -0.78 -3.39 1.76; N 1.57 -0.10 3.67"}}, "cell 2": {"energy_above_the_free_gas_eV": {"r²SCAN+rVV10": -0.53, "rev-vdW-DF2": -0.48, "PBE0-D3(BJ)": 0.1, "r²SCAN": -0.19}, "r²SCAN+rVV10": {"zero-point_energy_above_the_free_gas's_eV": 0.05, "gas's_wavenumbers_per_cm": [170, 210, 230, 300, 410, 1200], "gas's_bonds_Å": [1.298], "nearest_contacts_Å": "O···Hf 2.28, O···Hf 2.28, O···N 2.64, O···O 2.69, O···O 2.71, O···N 2.76", "gas's_Bader_charge": -0.6, "gas's_share_of_its_free_spin": 0.62, "from_its_centre_to_the_untouched_film's_nearest_atom_Å": 2.42, "film's_largest_move_Å": "O 0.20", "film's_strain_energy_eV": 0.57, "film's_bonds_changed": "none", "gas's_atoms_from_its_centre_Å": "O 0.30 0.25 -0.52; O -0.30 -0.25 0.52", "film's_atoms_within_4_Å_of_that_centre": "Hf 1.02 -1.70 1.69; O 2.29 -0.20 1.25; Hf 2.51 0.76 -0.80; O 0.09 -2.41 -1.32; O -2.17 1.46 -1.02; N -1.02 -0.11 -2.77; O 0.00 2.94 -0.48; N -2.43 -1.42 -1.27; Si -1.09 -1.81 -2.25; N -0.71 -2.85 1.39; Si -2.61 0.18 -1.92; O -0.49 2.36 2.18; O 2.87 -1.11 -1.28; O 2.22 2.44 0.60; Si -1.40 2.87 -1.23; O 1.65 0.72 -2.91; Hf -2.65 -2.34 0.55; O 1.81 -3.11 0.26; O -0.04 -1.34 3.40; Si 0.26 0.47 -3.78; Hf 0.67 3.66 1.28; Hf 2.12 -2.74 -1.87; O -3.71 -0.76 1.14; O -2.94 1.46 2.25"}}, "cell 3": {"energy_above_the_free_gas_eV": {"r²SCAN+rVV10": 0.02, "rev-vdW-DF2": 0.2, "PBE0-D3(BJ)": 0.2, "r²SCAN": 0.33}, "r²SCAN+rVV10": {"zero-point_energy_above_the_free_gas's_eV": 0.04, "gas's_wavenumbers_per_cm": [60, 90, 110, 210, 230, 1630], "gas's_bonds_Å": [1.223], "nearest_contacts_Å": "O···O 2.64, O···O 2.67, O···O 2.78, O···O 2.78, O···O 2.79, O···Si 2.95", "gas's_Bader_charge": -0.05, "gas's_share_of_its_free_spin": 0.98, "from_its_centre_to_the_untouched_film's_nearest_atom_Å": 2.44, "film's_largest_move_Å": "O 0.20", "film's_strain_energy_eV": 0.1, "film's_bonds_changed": "none", "gas's_atoms_from_its_centre_Å": "O -0.39 0.43 0.19; O 0.39 -0.43 -0.19", "film's_atoms_within_4_Å_of_that_centre": "O 1.22 -0.01 2.27; O -0.73 0.65 -2.45; O -0.82 -2.01 1.78; Si 0.22 -1.24 2.72; O -1.41 -1.85 -2.13; Si -0.52 -0.83 -3.01; O 1.07 -1.18 -2.78; O -2.10 2.58 -0.24; O 2.47 2.35 -0.01; Si 2.53 -0.92 -2.15; Hf -1.33 2.40 -2.10; O 2.98 0.56 -1.71; O 0.54 3.20 1.45; O -2.36 0.89 2.61; O -3.60 -0.40 0.71; Si 1.30 3.58 0.00; N 0.31 3.57 -1.40; Hf 1.70 2.03 2.80; N 3.08 -2.10 -1.05; O -0.19 -3.93 -0.41"}}, "cell 4": {"energy_above_the_free_gas_eV": {"r²SCAN+rVV10": 0.0, "rev-vdW-DF2": 0.1, "PBE0-D3(BJ)": 0.6, "r²SCAN": 0.33}, "r²SCAN+rVV10": {"zero-point_energy_above_the_free_gas's_eV": 0.06, "gas's_wavenumbers_per_cm": [200, 210, 250, 430, 480, 1050], "gas's_bonds_Å": [1.338], "nearest_contacts_Å": "O···Hf 2.07, O···Hf 2.23, O···Hf 2.31, O···N 2.33, O···N 2.45, O···O 2.60", "gas's_Bader_charge": -0.9, "gas's_share_of_its_free_spin": 0.41, "from_its_centre_to_the_untouched_film's_nearest_atom_Å": 2.35, "film's_largest_move_Å": "O 0.42", "film's_strain_energy_eV": 1.36, "film's_bonds_changed": "none", "gas's_atoms_from_its_centre_Å": "O -0.05 0.58 -0.34; O 0.05 -0.58 0.34", "film's_atoms_within_4_Å_of_that_centre": "O 1.20 1.04 2.09; Hf 0.73 1.68 -1.91; O -1.52 1.53 1.59; Hf 1.38 -1.06 2.06; O -1.31 -1.86 -1.49; Hf -1.34 -2.42 0.37; N -1.43 0.86 -2.35; N 0.56 -2.75 1.02; Si -1.11 -0.84 -2.72; N -2.10 -1.22 1.93; N 2.62 1.72 -0.91; N 3.13 -0.40 0.84; O 0.44 -0.85 -3.14; Si -2.46 0.46 2.33; Hf -0.09 2.63 2.33; Hf 3.00 1.63 1.35; O -3.66 -0.47 -1.08; N 0.41 3.61 -1.34; Hf 3.79 -0.10 -1.17"}}, "cell 5": {"energy_above_the_free_gas_eV": {"r²SCAN+rVV10": -0.09, "rev-vdW-DF2": 0.06, "PBE0-D3(BJ)": 0.07, "r²SCAN": 0.22}, "r²SCAN+rVV10": {"zero-point_energy_above_the_free_gas's_eV": 0.04, "gas's_wavenumbers_per_cm": [50, 90, 110, 150, 200, 1620], "gas's_bonds_Å": [1.225], "nearest_contacts_Å": "O···O 2.66, O···O 2.69, O···O 2.77, O···O 2.86, O···O 2.86, O···O 2.86", "gas's_Bader_charge": -0.04, "gas's_share_of_its_free_spin": 0.99, "from_its_centre_to_the_untouched_film's_nearest_atom_Å": 2.63, "film's_largest_move_Å": "O 0.13", "film's_strain_energy_eV": 0.05, "film's_bonds_changed": "none", "gas's_atoms_from_its_centre_Å": "O -0.29 0.27 0.46; O 0.29 -0.27 -0.46", "film's_atoms_within_4_Å_of_that_centre": "O -1.46 -2.11 0.95; O 0.29 2.82 -0.07; O -2.32 -1.09 -1.45; Si -2.66 -1.48 0.07; O 2.85 -1.09 0.20; O -1.64 1.74 -1.94; O 2.11 0.73 2.19; O 2.13 1.25 -2.03; O -0.37 0.08 3.32; O -3.22 -0.28 0.97; Si -0.99 3.02 -1.18; O 0.49 -1.37 -3.09; O 2.97 2.08 0.09; Si 1.21 0.24 3.59; Hf 3.74 0.49 -0.94; Si 2.83 2.16 1.70; Si -1.04 -3.67 1.03; Si 0.25 3.72 1.32"}}}, "notes_on_the_results": {"doubts": ["At cell 2's lowest site, the gas has taken 0.6 of an electron, so it's partly an ion, which semilocal functionals tend to favour.", "At cell 2's lowest site, some of the gas's spin has passed to the film.", "At cell 4's lowest site, the gas has taken 0.9 of an electron, so it's partly an ion, which semilocal functionals tend to favour.", "At cell 4's lowest site, some of the gas's spin has passed to the film."]}, "run_times": ["r²SCAN+rVV10 relaxation and vibrations of the free gas, in VASP (2 atoms): 442 s on 16 vCPUs (AMD EPYC).", "single points in r²SCAN+rVV10, then rev-vdW-DF2, then r²SCAN, then PBE0-D3(BJ), in VASP, 15 runs (2 to 112 atoms): 340 to 6,644 s each on 16 vCPUs (AMD EPYC, Intel Xeon).", "r²SCAN+rVV10 relaxation of the film alone, in VASP, 9 runs (110 atoms): 228 to 2,187 s each on 16 vCPUs (AMD EPYC, Intel Xeon).", "the search for sites and paths with the learned potential PET-MAD-S 1.6, 5 runs (112 atoms): 3,377 to 8,695 s each on 16 vCPUs (AMD EPYC).", "r²SCAN+rVV10 relaxation of the gas at a site, in VASP, 11 runs (112 atoms): 464 to 1,604 s each on 16 vCPUs (AMD EPYC, Intel Xeon).", "r²SCAN+rVV10 search for the saddle at a top, in VASP, 33 runs (112 atoms): 838 to 17,996 s each on 16 vCPUs (AMD EPYC, Intel Xeon).", "single points in r²SCAN+rVV10, in VASP, 9 runs (110 atoms): 290 to 621 s each on 16 vCPUs (AMD EPYC, Intel Xeon).", "r²SCAN+rVV10 vibrations of the gas in the held film, in VASP, 9 runs (112 atoms): 1,223 to 3,899 s each on 16 vCPUs (AMD EPYC, Intel Xeon).", "r²SCAN+rVV10 relaxations from both sides of the highest top, in VASP, 6 runs (112 atoms): 3,249 to 7,358 s each on 16 vCPUs (AMD EPYC, Intel Xeon)."]}